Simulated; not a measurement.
{"formula": "Sr2In2Ga", "space_group": "C2/m", "property": "electric field gradients and quadrupole couplings", "method": {"name": "r²SCAN", "program": "dft", "known_error": "In our tests on 74 crystals, 83 quadrupole couplings of various elements lay typically 10% from the measured ones, and within 25% four times in five, though small ones can be far off."}, "notes": ["The gradients are for atoms at rest. Vzz is the tensor's principal value of largest size. A coupling is the size of eQVzz/h, for the isotope's tabulated quadrupole moment Q (Stone, IAEA, INDC(NDS)-0833, 2021). A site's number counts its element's sites in the structure's order.", "Spin–orbit coupling is left out, which can move the gradients at and beside In. In our tests it moved some heavy elements' by next to nothing, and Bi's in Bi₂Se₃ by over half."], "caution": "Some of these results are doubtful; see the notes after them.", "structure": {"cell": {"a": 11.916, "b": 4.756, "c": 12.03, "beta": 117.22}, "sites": [["Sr", "4i", 0.0056, 0, 0.3336], ["Sr", "4i", 0.1893, 0, 0.1135], ["In", "4i", 0.3452, 0, 0.4474], ["In", "4i", 0.4798, 0, 0.1159], ["Ga", "4i", 0.2882, 0, 0.661]], "relaxed_in": "r²SCAN", "starting_structure": "a calculated one from the Alexandria database"}, "values": {"sites": {"Sr1": {"Vzz_1e21_V_per_m2": 2.53, "asymmetry": 0.21, "isotope": "87Sr", "quadrupole_coupling_size_MHz": 18.6, "highest_NQR_line_MHz": 3.09}, "Sr2": {"Vzz_1e21_V_per_m2": -1.88, "asymmetry": 0.9, "isotope": "87Sr", "quadrupole_coupling_size_MHz": 13.9, "highest_NQR_line_MHz": 2.16}, "In1": {"Vzz_1e21_V_per_m2": 8.29, "asymmetry": 0.25, "isotope": "115In", "quadrupole_coupling_size_MHz": 155, "highest_NQR_line_MHz": 25.7}, "In2": {"Vzz_1e21_V_per_m2": -5.82, "asymmetry": 0.19, "isotope": "115In", "quadrupole_coupling_size_MHz": 109, "highest_NQR_line_MHz": 18.1}, "Ga": {"Vzz_1e21_V_per_m2": 1.42, "asymmetry": 0.71, "Vzz_axis": "towards a neighbouring In", "isotope": "69Ga", "quadrupole_coupling_size_MHz": 5.89, "highest_NQR_line_MHz": 3.18}}}, "ground_state": {"method": "r²SCAN", "program": "dft", "energy_above_hull_meV_per_atom": 30, "magnetic_order": "none"}, "notes_on_the_results": {"notes": ["By Löwdin's projections, Ga's p orbital along the axis of Vzz holds 0.75 electrons, and the two across it 0.77 each on average. These counts move charge from anions to cations, so they compare only between sites with like neighbours, and to about 0.03 electron. In our tests an imbalance of under 0.2 electron followed the gradient poorly.", "At Sr1, Sr2, In1 and In2, a coarser mesh of k-points may change the gradient by up to a quarter, or by 0.04 × 10²¹ V/m² where it is small.", "Where the asymmetry is near 1, Vzz's sign and axis say little."]}, "run_times": {"this_property": ["r²SCAN single point with electric field gradients, 2 runs (10 atoms): 22 s (675 k-points) and 44 s (1,512 k-points) on 16 vCPUs (AMD EPYC).", "r²SCAN single point (10 atoms, 405 k-points): 20 s on 16 vCPUs (AMD EPYC).", "Together these used 23 vCPU-minutes."]}}